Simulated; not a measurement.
{"material": "amorphous Al₀.₅Ho₀.₅O₁.₂₉N₀.₁₄ on 4H-SiC", "family": "amorphous insulators on GaN and silicon carbide", "design": {"channel": "4H-SiC", "host": "Ho", "guest": "Al", "share": 0.5, "nitrogen": 0.1}, "what": "band alignment of amorphous Al₀.₅Ho₀.₅O₁.₂₉N₀.₁₄ on 4H-SiC(0001)", "method": "The line-up is the mean of 10 stacks in r²SCAN, and the insulator's edges are the median of 6 vibrating cells in dielectric-dependent PBE0. All were quenched with the learned potential PET-MAD. The channel's edges are HSE06's, with spin–orbit coupling. The code is our DFT code, but for the channel's lattice and spin–orbit shift and the permittivity, which are VASP's. The interfaces are abrupt, with no interlayer. A stack has a gap if r²SCAN gives it over 0.3 eV at its one k-point. The others are averaged in, and the barriers are unsound if they are the majority. The optical permittivity is from r²SCAN in VASP.", "check_against_measurements": {"summary": "Barriers for holes were compared with 18 photoemission values from three groups, mostly of simple oxides on GaN. A change of insulator within one group's values was 0.63 eV off, against 1.03 eV for predicting no change, but among the metal oxides alone it was hardly better than predicting no change. Barriers for electrons failed the same check (1.6 eV off, no better than no change), and oxynitrides, the interface's own dipole and the other properties are unchecked.", "properties": {"barrier for holes": {"bar": "missed, with an error in a change of 0.63 eV, where 0.5 was allowed and predicting no change gives 1.03", "least_change_taken_as_resolved": "0.65 eV"}}, "failed": {"barrier for electrons": "an error in a change of 1.63 eV, against a bar of 0.50 and 1.60 for predicting no change"}}, "known_limit": "Against 12 measured cases on GaN and SiC, ten of this method's conduction edges were within about 0.8 eV, as often high as low. MgO's was about 3 eV too low, and that of an oxide of Al and Ti 1.5 eV too high. So a change in the barrier for electrons between insulators was no better than predicting none. Where our DFT code holds a lanthanide's 4f shell in the core, it uses pslibrary's PAW files with an added f projector. That projector was set by agreement with VASP, so a repeat in VASP isn't wholly independent.", "caveats": ["The learned potential treated Ho as Y. DFT has Ho with its 4f shell in the core, so the edges leave out any 4f levels.", "By our own rule, a cell is partly crystallised if its cations' strongest Bragg peak is over half a perfect crystal's. Glassy ones have 0.15 to 0.4 of it, and some lie between.", "The hybrid's gaps of these glasses can miss those of real films by about 2 eV either way. Silica's is 9.9 eV against a measured 8.9 (Afanas'ev and Stesmans, 2000), and MgO's barriers on GaN are 2.3 eV for holes and 0.1 for electrons, against a measured 1.2 and 2.8 (Supardan and colleagues, 2019)."], "against_photoemission": "This very pair wasn't compared. In the check's Al₂O₃ on 4H-SiC, the insulator's conduction edge over the channel's valence edge is 0.82 eV below one group's measured value, and the barrier for holes is 0.71 eV above one group's measured value. In the check's Al₂Hf₂O₇ on 4H-SiC, the insulator's conduction edge over the channel's valence edge is 0.24 eV below one group's measured value, and the barrier for holes is 1.01 eV above one group's measured value. Nitrogen moves the valence edge, and this design may miss by another amount.", "percent_of_stacks_with_a_gap": 100.0, "channel_gap_ev": 3.137, "values": {"electron_barrier_ev": 0.676, "hole_barrier_ev": 1.5, "insulator_gap_ev": 5.314, "density_g_cm3": 6.058, "optical_permittivity": 3.41}, "standard_errors_of_sampling": {"electron_barrier_ev": 0.119, "hole_barrier_ev": 0.129, "insulator_gap_ev": 0.114, "density_g_cm3": 0.062, "optical_permittivity": 0.035}, "partly_crystallised_but_counted_with_the_rest": {"stacks": "0 of 10", "cells_of_the_glass": "0 of 6"}, "definitions": "The barrier for holes is the channel's valence edge less the insulator's, and that for electrons is the insulator's conduction edge less the channel's. By our own rule, the glass's valence edge passes over one filled level for every 20 anions, which in oxides usually puts it 0.2 to 0.7 eV under the highest, and with nitrogen can put it further. Its conduction edge passes over up to as many empty levels that are spread over fewer than ten atoms.", "run_times": ["r²SCAN and HSE06 on the channel's crystal in our DFT code (8 atoms): 8 s on 16 vCPUs (Intel Xeon).", "melt, quench and vibrations of the glass with PET-MAD, 6 runs (107 atoms): 2,493 to 2,924 s each on 4 vCPUs (AMD EPYC).", "r²SCAN relaxation of the glass in our DFT code, 6 runs (107 atoms): 210 to 555 s each on 16 vCPUs (Intel Xeon).", "levels of the glass in our DFT code, once with HSE06 and twice with dielectric-dependent PBE0, 6 runs (107 atoms): 309 to 579 s each on 16 vCPUs (Intel Xeon).", "melt and quench of the insulator on the channel with PET-MAD, 10 runs (286 atoms): 838 to 1,569 s each on 16 vCPUs (AMD EPYC, Intel Xeon).", "r²SCAN relaxation of the stack in our DFT code, 10 runs (382 atoms): 249 to 784 s each on 16 vCPUs (Intel Xeon)."]}